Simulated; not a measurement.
{"film": "amorphous SiO₂ of low density", "guest": "Cs", "charge": "+1", "method": "Plane-wave PAW DFT in our DFT code, at Γ, in fixed periodic cells with one added atom of the guest. Many starts were proposed by a learned potential, and r²SCAN found every structure here, with a cutoff of 330 eV, coarse grids and a held total spin. Energies are single points at those structures, with a free spin and the program's search for lower electronic states, in r²SCAN, r²SCAN+rVV10 and PBEsol at 570 eV, and in HSE06 and DD-PBE0 at 510 eV. (The cutoffs are smooth, and the program's warnings quote their upper ends, 10% higher.) Another method may prefer another site, spin or path than r²SCAN's. DD-PBE0 is PBE0 with 1/ε∞ of exact exchange, here 0.51. A full shell with a wide gap was tested for a magnetic state only in r²SCAN. There is no spin–orbit coupling, and no thermal or zero-point term. A cell's highest filled and lowest empty Kohn–Sham levels are given where they lie at the guest, shifted for its images, which can put them outside the gap.", "cells": "The film is modelled by 5 periodic cells, with no surface, which were chosen from 12 for a low energy and a wide gap. Each was built from chosen groups, with no dangling bond, by Wooten, Winer and Weaire's bond switching on our own rough springs, at a chosen 1.8 g/cm³, so its chemistry is assumed, and a deposited film has more defects. The learned potential PET-MAD-S 1.6 then relaxed each, with or without a brief anneal, and kept whichever of 60 or more local disturbances lowered it, and r²SCAN+rVV10 relaxed it to zero stress. This record uses 2 of them.", "check_against_measurements": "This film and charge haven't been checked. In the method's main check, which it missed, singly charged ions' barriers in SiO₂ and As₂Se₃ were about a quarter too low. Six looser comparisons were from 56% too low to 31% too high, and four disputed or doubtful measurements were missed by factors of 2 to 9.", "known_errors": "Cells' barriers scatter by a median 21% of their mean. A missed chain leaves a barrier too high, and a missed site too low. Searched twice as hard from another seed, 11 barriers under 2.8 eV moved by a mean of 7% (37% at worst). Higher ones are usually too high: 11 moved by a mean of 12% (39% at worst), mostly downwards. The RPA, at r²SCAN's structures, differed from 113 full shells' barriers by a mean of 4%, and VASP's r²SCAN from 14 barriers by 1%. In cells four times as large, 9 barriers at charge +1 moved by a mean of 1.4%, and 3 other saddles weren't found again. Real films have rarer and deeper traps, and other defects, than a few small cells do.", "film_alone": {"atoms_in_a_cell": {"Si": 36, "O": 72}, "density_g_per_cm3": 1.97, "r²SCAN_permittivity_at_Γ_as_a_median_of_three_cells": {"static": 3.31, "optical": 1.98}, "gap_at_Γ_eV": {"r²SCAN": 6.48, "r²SCAN+rVV10": 6.36, "PBEsol": 5.73, "HSE06": 7.53, "DD-PBE0": 10.99}}, "definitions": "A cell's barrier is the highest top on the lowest chain of hops found that takes the guest from its lowest site to a site at least 10 Å away, and counts from the lowest site. The search, in r²SCAN, pulled the guest from the low sites in many directions, ran elastic bands between some of them, converged the saddles that mattered, and relaxed to both sides of each. The other methods were run only at the first site and r²SCAN's one or two highest tops, so they can miss their own highest. It's that atom's own barrier, with no field and no other defect. The charge is the whole cell's, and the barrier has no correction for its images. The film's strain energy is that of its atoms as they stand, with the guest taken away, over the untouched film. Its lasting change compares the last site with the first, each emptied and relaxed. Two of the film's atoms count as bonded up to 0.33 Å over their covalent radii's sum, unless both are Si, Ge, B or P and they share two or more N, O or C neighbours. A bond is listed as broken or made only if their distance also changes by over 0.5 Å, and a metal's contacts with metals, Si or Ge aren't listed.", "this_charge's_mean_energy_over_the_stablest_at_mid-gap_eV": {"r²SCAN": 0.0, "HSE06": 0.0}, "mean_barrier_eV": {"r²SCAN": 0.29, "r²SCAN+rVV10": 0.25, "PBEsol": 0.27, "HSE06": 0.34, "DD-PBE0": 0.27}, "methods_spread_percent_of_r²SCAN's": 31, "methods_agree_on_the_cells'_order": true, "rates": {"about": "log₁₀ of the rate a second of such a move, from each method's mean barrier, with an assumed prefactor of 10¹³ a second, no field, and the film and the charge unchanged. An error of 0.2 eV is 1.5 powers of ten at 400 °C.", "100 °C": {"r²SCAN": 9.1, "r²SCAN+rVV10": 9.6, "PBEsol": 9.4, "HSE06": 8.4, "DD-PBE0": 9.4, "r²SCAN's_slowest_and_fastest_cells": [6.9, 11.1]}, "400 °C": {"r²SCAN": 10.8, "r²SCAN+rVV10": 11.1, "PBEsol": 11.0, "HSE06": 10.5, "DD-PBE0": 11.0, "r²SCAN's_slowest_and_fastest_cells": [9.6, 12.0]}}, "by_cell": {"cell 1": {"search": "207 pulls and 4 bands met 22 sites and 3 converged saddles, in 4,286 force calls, of which the last 3,551 gained little or nothing.", "barrier_eV": {"r²SCAN": 0.45, "r²SCAN+rVV10": 0.38, "PBEsol": 0.4, "HSE06": 0.53, "DD-PBE0": 0.45}, "r²SCAN": {"lowest_site": {"film's_bonds_changed": "none", "neighbours_Å": "O 3.14, O 3.17, O 3.22, O 3.54", "guest's_Bader_charge_e": 0.96, "cell's_moment_μB": 0, "film's_strain_energy_eV": 0.15, "atoms_within_3.6_Å_of_the_guest_xyz": "O 1.37 0.17 -2.82; O -2.05 -2.25 0.91; O 1.61 -2.79 0.07; O 1.17 -2.29 -2.43"}, "highest_top": {"distance_from_the_lowest_site_Å": 10.4, "film's_bonds_changed_since_then": "none", "neighbours_Å": "O 2.88, O 2.96, O 3.03, O 3.04, O 3.16, O 3.49", "guest's_Bader_charge_e": 0.93, "cell's_moment_μB": 0, "film's_strain_energy_eV": 0.3, "atoms_within_3.6_Å_of_the_guest_xyz": "O -2.46 1.26 -0.81; O 1.95 -1.21 -1.87; O 1.88 -0.07 2.38; O 2.31 -1.90 0.57; O -1.71 2.23 1.46; O 0.58 2.11 2.72; O 0.58 0.16 -3.53; Si -3.02 1.84 0.60"}, "hops": [{"top_eV": 0.22, "neighbours_at_the_top_Å": "O 3.24, O 3.33, O 3.49, O 3.61, O 3.66", "next_site_eV": 0.09, "neighbours_there_Å": "O 3.26, O 3.31, O 3.33, O 3.38", "guest_moves_Å": 5.2, "film's_largest_move_Å": 0.1, "lesser_sites_passed": 3}, {"top_eV": 0.25, "neighbours_at_the_top_Å": "O 3.32, O 3.36, O 3.43, O 3.43, O 3.45, O 3.50, O 3.65", "next_site_eV": 0.13, "neighbours_there_Å": "O 3.14, O 3.38, O 3.41, O 3.41, O 3.42, O 3.67", "guest_moves_Å": 5.5, "film's_largest_move_Å": 0.1}, {"top_eV": 0.45, "neighbours_at_the_top_Å": "O 2.88, O 2.96, O 3.03, O 3.04, O 3.16, O 3.49", "next_site_eV": 0.01, "neighbours_there_Å": "O 3.25, O 3.29, O 3.35, O 3.49, O 3.50, O 3.64", "guest_moves_Å": 4.2, "film's_largest_move_Å": 0.1}], "film's_bonds_changed_at_the_end": "none", "lasting_change_in_the_film_eV": 0.0}}, "cell 2": {"search": "228 pulls and 5 bands met 18 sites and 7 converged saddles, in 3,921 force calls, of which the last 3,576 gained little or nothing.", "barrier_eV": {"r²SCAN": 0.14, "r²SCAN+rVV10": 0.13, "PBEsol": 0.14, "HSE06": 0.16, "DD-PBE0": 0.09}, "r²SCAN": {"lowest_site": {"film's_bonds_changed": "none", "neighbours_Å": "O 3.29, O 3.31, O 3.37, O 3.38, O 3.59", "guest's_Bader_charge_e": 0.96, "cell's_moment_μB": 0, "film's_strain_energy_eV": 0.16, "atoms_within_3.6_Å_of_the_guest_xyz": "O 0.95 -2.75 -1.53; O -1.02 0.05 -3.15; O -1.53 -2.68 1.35; O -3.14 -0.60 1.08; O 0.93 -3.31 1.03"}, "highest_top": {"distance_from_the_lowest_site_Å": 8.0, "film's_bonds_changed_since_then": "none", "neighbours_Å": "O 2.95, O 2.96, O 3.10, O 3.18, O 3.24", "guest's_Bader_charge_e": 0.94, "cell's_moment_μB": 0, "film's_strain_energy_eV": 0.24, "atoms_within_3.6_Å_of_the_guest_xyz": "O -1.05 -2.70 -0.59; O -1.16 2.57 0.87; O 2.60 1.33 1.05; O 1.54 -2.78 0.05; O 1.13 3.03 -0.24; O -2.51 -1.30 -2.19; O -2.47 1.01 2.39"}, "hops": [{"top_eV": 0.07, "neighbours_at_the_top_Å": "O 3.21, O 3.23, O 3.39", "next_site_eV": 0.02, "neighbours_there_Å": "O 3.26, O 3.28, O 3.32, O 3.34, O 3.39", "guest_moves_Å": 2.9, "film's_largest_move_Å": 0.1}, {"top_eV": 0.11, "neighbours_at_the_top_Å": "O 3.17, O 3.44, O 3.59", "next_site_eV": 0.01, "neighbours_there_Å": "O 3.03, O 3.18, O 3.21, O 3.25, O 3.26, O 3.27", "guest_moves_Å": 4.3, "film's_largest_move_Å": 0.3, "lesser_sites_passed": 5}, {"top_eV": 0.14, "neighbours_at_the_top_Å": "O 2.95, O 2.96, O 3.10, O 3.18, O 3.24", "next_site_eV": 0.08, "neighbours_there_Å": "O 3.18, O 3.27, O 3.34, O 3.42, O 3.49, O 3.70", "guest_moves_Å": 3.1, "film's_largest_move_Å": 0.3}, {"top_eV": 0.13, "neighbours_at_the_top_Å": "O 3.29, O 3.41, O 3.65, O 3.67", "next_site_eV": 0.09, "neighbours_there_Å": "O 3.20, O 3.32, O 3.44, O 3.48, O 3.64", "guest_moves_Å": 2.8, "film's_largest_move_Å": 0.2, "lesser_sites_passed": 1}], "film's_bonds_changed_at_the_end": "none", "lasting_change_in_the_film_eV": 0.0}}}, "doubts": ["Some of these results are doubtful; see the notes after them."], "notes_on_the_results": {"doubts": ["In cell 1 a clearly lower chain goes 9.5 Å, so the barrier depends much on the distance that is asked."]}, "run_times": ["further relaxations at one charge, in r²SCAN at the searches' cutoff, in our DFT code, 2 runs (109 atoms): 45 to 59 s each on one H100.", "a stretch of the search for hops, in r²SCAN at the searches' cutoff, in our DFT code, 2 runs (109 atoms): 383 to 417 s each on one H100.", "single points in r²SCAN, with the search for lower states, in our DFT code, 5 runs (108 to 109 atoms): 137 to 325 s each on 8 vCPUs (AMD EPYC 9755).", "single points in r²SCAN, then r²SCAN+rVV10, then PBEsol, with the search for lower states, in our DFT code, 5 runs (109 atoms): 86 to 188 s each on 8 vCPUs (AMD EPYC 9755).", "single points in HSE06, then DD-PBE0, with the search for lower states, in our DFT code, 5 runs (109 atoms): 16 to 31 s each on one H100.", "relaxations of the film with the guest taken out, in r²SCAN at the searches' cutoff, in our DFT code, 2 runs (108 atoms): 87 to 133 s each on 4 vCPUs (AMD EPYC 9755)."]}